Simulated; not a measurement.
{"formula": "CeTaO4", "space_group": "P2_1/c", "property": "relaxed structure and formation energy", "method": {"name": "r²SCAN+U (U = 1 eV on Ce)", "program": "dft", "known_error": "On oxides and halides of Ce and uranium in our tests, it missed measured formation enthalpies by 0.04 eV per atom on average."}, "notes": ["A learned potential took the relaxation's first steps, and DFT finished it. No distortion of lower symmetry was looked for, except any that an order of spins or orbitals brings, so the crystal may be unstable against one.", "The values with spin–orbit coupling rest on a further run, with no atom moved and the spins started along c. All the others leave it out.", "The hull is built from a list of measured and predicted phases of these elements, in the same method. Most of those were relaxed by a learned potential and then loosely by DFT, which in a few left the potential's cell as it was.", "The energies of the metals with a U, and of O₂, F₂ and Cl₂, each have a shift that is fitted to measured formation enthalpies.", "A label such as O1 counts that element's sites, in the structure's order.", "The formation energy is relative to Ce's fitted energy, bcc Ta and O₂'s fitted energy.", "The electrons with a U may settle in several states, and this is the lowest that a search found in this cell. The moment on Ce is the spin alone, without the orbital moment, which opposes the spin and is usually larger.", "The formation energy isn't corrected for spin–orbit coupling.", "In our tests on UO₂, CeO₂ and CeF₃, the gap in r²SCAN+U was about 1 to 3 eV too narrow (against the measured gaps in Chen and Kaltsoyannis, J. Phys. Chem. C 126, 11426, 2022; Lukens et al., Chemical Science, 2023; and Itoh et al., Journal of Luminescence, 2009).", "r²SCAN+U can choose the wrong magnetic order, or give one to a crystal that really has none."], "caution": "Some of these results are doubtful; see the notes after them.", "structure": {"cell": {"a": 7.667, "b": 5.524, "c": 7.77, "beta": 100.59}, "sites": [["Ce", "4e", 0.1531, 0.2272, 0.3974], ["Ta", "4e", 0.3344, 0.7326, 0.1915], ["O", "4e", 0.1175, 0.518, 0.1694], ["O", "4e", 0.1688, 0.5063, 0.6334], ["O", "4e", 0.3328, 0.658, 0.9456], ["O", "4e", 0.4446, 0.0851, 0.7937]], "relaxed_in": "r²SCAN+U (U = 1 eV on Ce)", "before_relaxation": {"source": "a measured one from the Crystallography Open Database", "space_group": "P2_1/c", "cell": {"a": 7.616, "b": 5.525, "c": 7.759, "beta": 100.87}, "sites": [["Ce", "4e", 0.1559, 0.2272, 0.4001], ["Ta", "4e", 0.3332, 0.733, 0.1955], ["O", "4e", 0.1177, 0.5158, 0.1688], ["O", "4e", 0.1662, 0.5084, 0.6329], ["O", "4e", 0.332, 0.6604, 0.9456], ["O", "4e", 0.4432, 0.0869, 0.7933]]}}, "values": {"formation_energy_eV_per_atom": -3.61, "energy_above_hull_meV_per_atom": 0, "band_gap_eV": 1.16, "gap_is_direct": true, "least_direct_gap_eV": 1.16, "density_g_per_cm3": 7.91, "volume_Å3_per_atom": 13.48, "magnetic_order": "ferromagnetic", "kind_of_order_is_decided_in_this_method": false, "net_moment_μB_per_formula_unit": 1.0, "band_gap_with_spin_orbit_eV": 1.09, "dimensions_of_bonding": 3, "is_polar": false, "nearest_neighbours_Å": {"Ta–O": 1.92, "Ce–O": 2.35}, "neighbours": {"Ce": "8 O at 2.35 to 2.85 Å [1 more O at 3.55 Å]", "Ta": "6 O at 1.92 to 2.07 Å [TaO₆ octahedron, angles 79 to 99°]", "O1": "1 Ta at 2.02 Å and 3 Ce (1 at 2.35, 1 at 2.37 and 1 at 2.57 Å)", "O2": "1 Ta at 1.92 Å and 3 Ce (1 at 2.38, 1 at 2.44 and 1 at 2.85 Å)", "O3": "2 Ta at 1.95 and 2.07 Å (151° apart) and 1 Ce at 2.53 Å", "O4": "2 Ta at 1.96 and 2.04 Å (139° apart) and 1 Ce at 2.72 Å"}, "shortest_distances_of_other_pairs_Å": {"Ce–Ta": 3.53, "Ta–Ta": 3.75, "Ce–Ce": 3.89}, "lowest_mixture_of_other_formulas": [{"formula": "CeTa3O9", "space_group": "P2_1/m", "share_of_atoms": 0.542, "formation_energy_eV_per_atom": -3.409, "structure_is_by_analogy": true}, {"formula": "Ce3TaO7", "space_group": "Cmcm", "share_of_atoms": 0.458, "formation_energy_eV_per_atom": -3.746, "structure_is_from": "the Materials Project"}], "energy_above_that_mixture_meV_per_atom": -46}, "measured": ["Measured at an unlisted temperature: a = 7.616 Å, b = 5.525 Å, c = 7.759 Å and β = 100.87° (Santoro et al., Journal of Solid State Chemistry, 1980; COD 9009752). The relaxed volume is 0.9% larger. In the measured cell, the relaxed fractional coordinates put every atom within 0.04 Å of its measured place.", "Measured: volume 13.36 Å³/atom (diffraction)."], "notes_on_the_results": {"notes": ["Another state ties with parallel spins, which are shown by convention.", "The lowest orders that were compared lie within 1 meV per magnetic atom of each other, so in this method the crystal would order only below about 10 K, if at all, unless other pairs of spins couple more strongly.", "Through its 8 O, Ce shares edges with 6 Ce and 4 Ta, and corners with 2 Ta. Through its 6 O, Ta shares edges with 4 Ce, and corners with 2 Ce and 4 Ta (Ta–O–Ta 139 to 151°).", "Another structure of this formula, one built by analogy with a form of NdTaO₄, in space group P2/c, lies 1 meV per atom below the crystal, which counts as a tie, and has nearly the same volume.", "The relaxed crystal is itself among the listed phases, one from the Materials Project, and the Materials Project or the COD lists a sample in its space group.", "The magnetic order is undecided, since the lowest states are too close to rank with confidence.", "Occupations of the f shells' natural orbitals, out of 1 for each spin, with U = 1 eV on Ce: Ce, majority 0.99, 0.04, 0.02 × 2, 0.01 × 3 and minority 0.03, 0.02, 0.01 × 5.", "The band gap is direct, at a point near k = (0.49, 0.41, 0). Both edges of the gap belong to the majority spin. The valence bands are as high at Γ, to within 0.01 eV. Here k is in the reciprocal axes of the conventional cell."]}, "run_times": {"relaxation_and_ground_state": ["The learned potential PET-MAD, first guess at the structure, which DFT may not use (24 atoms): 16 s on 4 vCPUs (Intel Xeon).", "r²SCAN+U single point, 9 runs (24 atoms): from 33 s (18 k-points, spin-polarised, light settings) to 8.8 min (32 k-points, spin-polarised) on 4 vCPUs (AMD EPYC), summing to 17 min.", "r²SCAN+U single point, 14 runs (spin-polarised): from 20 s (24 atoms, 36 k-points, light settings) to 4.5 min (24 atoms, 120 k-points) on 16 vCPUs (AMD EPYC), summing to 16 min.", "r²SCAN+U search for the lowest filling of the orbitals, 2 runs (24 atoms, 12 k-points, spin-polarised, light settings): 51 s to 2.3 min each on 4 vCPUs (AMD EPYC).", "r²SCAN+U relaxation (24 atoms, 54 k-points, spin-polarised, 10 steps): 4.9 min on 16 vCPUs (AMD EPYC).", "r²SCAN+U single point with band energies, 4 runs (24 atoms, spin-polarised): from 34 s (24 k-points, bands at 19 k-points) to 93 s (120 k-points, bands at 93 k-points) on 16 vCPUs (AMD EPYC), summing to 4.7 min.", "r²SCAN+U+SOC single point with band energies (24 atoms, 24 k-points, bands at 19 k-points): 3.6 min on 16 vCPUs (AMD EPYC).", "Together these used 9.1 vCPU-hours."]}}